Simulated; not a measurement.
{"formula": "CsRbNpO4", "space_group": "I4mm", "property": "altermagnetism and spin splitting", "method": {"name": "r²SCAN+U (U = 1 eV on Np)", "program": "dft", "known_error": "Its classing of a given order agreed with a second analysis for all 137 antiferromagnets in our tests, so it is as sure as the calculated order and structure."}, "notes": ["In the calculated order, spins are opposed in all of the Np–Np pairs at 4.36 Å and in none at 6.17 Å. The real crystal's pattern can be another.", "The values leave out spin–orbit coupling.", "The remaining notes are on the crystal's structure and ground state.", "The moments on neptunium are the spins alone, without the orbital moment, which opposes the spin and is usually as large or larger. The real moments on neptunium, and their order, may be quite different, or they may vanish.", "With spin–orbit coupling a gap in r²SCAN+U is usually too narrow, so it needn't be nearer the real one than the gap without.", "r²SCAN+U can choose the wrong magnetic order, or give one to a crystal that really has none."], "structure": {"cell": {"a": 4.361, "c": 14.505}, "sites": [["Cs", "2a", 0, 0, 0], ["Rb", "2a", 0, 0, 0.3041], ["Np", "2a", 0, 0, 0.6594], ["O", "2a", 0, 0, 0.5284], ["O", "2a", 0, 0, 0.7903], ["O", "4b", 0, 0.5, 0.1603]], "relaxed_in": "r²SCAN+U (U = 1 eV on Np)", "starting_structure": "a calculated one from the Alexandria database"}, "values": {"is_altermagnet": false, "largest_spin_moment_within_a_sphere_μB": 0.95}, "ground_state": {"method": "r²SCAN+U", "program": "dft", "energy_above_hull_meV_per_atom": 5, "magnetic_order": "antiferromagnetic"}, "notes_on_the_results": {"notes": ["It isn't an altermagnet, since a translation takes one spin's atoms to the other's, which makes the two spins' bands the same at every k-point. None of the orders that were searched is one."]}}